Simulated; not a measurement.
{"formula": "Ba3VO5", "space_group": "P4/ncc", "property": "magnetic ground state among collinear orders", "method": {"name": "r²SCAN+U (U = 1 eV on V)", "program": "dft", "known_error": "On oxides and halides with a U in our tests, it told rightly whether a magnet has a net moment or is an antiferromagnet in 158 of 184, missed measured ordered moments by 0.3 μB on average, and gave an order to 10 of 11 that really have none. Its competing phases and elements may have used one too. Put on one zero, their energies agreed within 0.13 meV per atom in nine of ten, but about one magnetic run in fifty ended in another state."}, "notes": ["The moments are spins alone, and a site's is that within a sphere whose radius is about 0.4 of its atom's shortest bond.", "A U can give moments to a compound with one d electron that really has none, as it does the metal SrVO₃, and VO₂, whose ions really pair."], "caution": "Some of these results are doubtful; see the notes after them.", "structure": {"origin_choice": 2, "cell": {"a": 7.287, "c": 11.93}, "sites": [["Ba", "4c", 0.25, 0.25, -0.0037], ["Ba", "8f", 0.0685, 0.9315, 0.25], ["V", "4b", 0.75, 0.25, 0], ["O", "4c", 0.25, 0.25, 0.2778], ["O", "16g", 0.0992, 0.6327, 0.4056]], "relaxed_in": "r²SCAN+U (U = 1 eV on V)", "starting_structure": "a guess, made by putting other elements into another crystal's structure, and relaxing or resizing it with learned potentials"}, "values": {"magnetic_order": "antiferromagnetic", "kind_of_order_is_decided_in_this_method": false, "net_moment_μB_per_formula_unit": 0.0, "site_moments_μB": {"V": [0.72, -0.72]}, "list_of_orders": [{"order": "the ground state's order (spins opposed in none of the V–V pairs at 5.15 Å and all at 5.97 Å)", "energy_meV_per_magnetic_atom": -0.2}, {"order": "spins opposed in none of the V–V pairs at 5.15 Å and half at 5.97 Å", "energy_meV_per_magnetic_atom": -0.1}, {"order": "spins opposed in half of the V–V pairs at 5.15 Å and all at 5.97 Å", "energy_meV_per_magnetic_atom": -0.1}, {"order": "spins opposed in half of the V–V pairs at 5.15 Å and half at 5.97 Å", "energy_meV_per_magnetic_atom": -0.1}, {"order": "spins opposed in all of the V–V pairs at 5.15 Å and all at 5.97 Å", "energy_meV_per_magnetic_atom": 0.0}, {"order": "parallel spins", "energy_meV_per_magnetic_atom": 0}]}, "ground_state": {"method": "r²SCAN+U", "program": "dft", "energy_above_hull_meV_per_atom": 0}, "notes_on_the_results": {"notes": ["By their coarse meshes of k-points, the list's energies can be several meV off.", "The lowest orders that were compared lie within 1 meV per magnetic atom of each other, so in this method the crystal would order only below about 10 K, if at all, unless other pairs of spins couple more strongly.", "The magnetic order is undecided, since the lowest states are too close to rank with confidence. One of them has a net moment of 0.5 μB per formula unit, and the values are for another. Spins are parallel out to 5.15 Å, and opposed in all of the V–V pairs at 5.97 Å and in none at 7.29 Å. The spins form alternating (001) layers, 6.0 Å apart.", "This is the lowest state found from 14 collinear starts. The list's distances and energies, per V, are from rougher runs with fewer k-points, on the structure relaxed from parallel spins. With the full k-points, and relaxed only where that promised a gain, this state lies 0.2 meV per V below parallel spins. Relaxing this order promised next to no gain, so its structure is the one to which the parallel start relaxed. The gap depends on the order: in r²SCAN+U and on the same k-points, another state, with a net moment of 0.5 μB per formula unit, has a gap that is 0.08 eV narrower. In the rougher runs, an opposed order at −0.1 meV per V has a gap in r²SCAN+U that is 0.19 eV wider than parallel spins'. The list leaves out further states, from −0.1 up.", "The electrons with a U may settle in several states, and this is the lowest that a search found in this cell."]}}